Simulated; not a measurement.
{"formula": "KLaPuBr6", "space_group": "P-31c", "property": "effective masses", "method": {"name": "r²SCAN+rVV10 without spin–orbit coupling or phonons, as the bare bands' conductivity masses, averaged over each edge's carriers at 300 K", "program": "The DFT code and BoltzTraP2 26.3.1"}, "notes": ["A carrier's mass is the harmonic mean over directions.", "The distance to the next band is the least at one k-point, among the states within 0.1 eV of the edge.", "A density-of-states mass is that of one band with both spins which would hold as many carriers.", "The moments are held in their order, which a real crystal may have lost at 300 K. Another order, even of nearly the same energy, can halve or double a heavy mass.", "Values are capped at 50 mₑ. A heavier mass is only rough, and the interpolation's noise can make it far too light.", "In reality an actinide's 5f bands are much changed by spin–orbit coupling and by correlation, which are left out, so the figures for any edge that is made of them are only a rough guide.", "The remaining notes are on the crystal's structure and ground state.", "A partly filled 5f shell has several states in r²SCAN, and a calculation can end in one that is up to 0.1 eV per atom above the lowest, with another gap and another ranking of the magnetic orders.", "r²SCAN puts the filled 5f levels of plutonium too high and the empty ones too low, so the real gap may be much wider than r²SCAN's, as it was by 1.5 to 2 eV in our tests of three dioxides.", "The ground state's two gaps alone don't show whether spin–orbit coupling has inverted the bands.", "With spin–orbit coupling a gap in r²SCAN+rVV10 is usually too narrow, unless the bands are inverted, so it needn't be nearer the real one than the gap without.", "r²SCAN+rVV10 can choose the wrong magnetic order, or give one to a crystal that really has none."], "caution": "Some of these results are doubtful; see the notes after them.", "values": {"electron_mass_mₑ": 30, "electron_masses_by_direction_mₑ": {"in the ab plane": 22, "along c": "over 50"}, "electron_density_of_states_mass_mₑ": 14, "effective_density_of_conduction_states_at_300_K_per_cm3": 1.3e+21, "conduction_bottom_at": "M", "distance_to_the_next_conduction_band_of_its_spin_eV": 0.0, "distance_to_the_conduction_bottom_of_the_other_spin_eV": 0.13, "hole_mass_mₑ": "over 50", "hole_masses_by_direction_mₑ": {"in the ab plane": "over 50", "along c": "over 50"}, "hole_density_of_states_mass_mₑ": 26, "effective_density_of_valence_states_at_300_K_per_cm3": 3.3e+21, "valence_top_at": "M", "distance_to_the_next_valence_band_of_its_spin_eV": 0.0, "distance_to_the_valence_top_of_the_other_spin_eV": "over 3"}, "structure": {"cell": {"a": 7.667, "c": 13.433}, "sites": [["K", "2b", 0, 0, 0], ["La", "2c", "1/3", "2/3", 0.25], ["Pu", "2d", "2/3", "1/3", 0.25], ["Br", "12i", 0.0023, 0.3614, 0.1262]], "relaxed_in": "r²SCAN+rVV10", "starting_structure": "a calculated one from the Alexandria database"}, "ground_state": {"method": "r²SCAN+rVV10", "program": "dft", "energy_above_hull_meV_per_atom": 70, "magnetic_order": "ferromagnetic", "kind_of_order_is_decided_in_this_method": false}, "notes_on_the_results": {"notes": ["Spin–orbit coupling, which is left out, takes much of r²SCAN+rVV10's gap, so the real masses may be far from these, and even several times lighter.", "Electrons, whose edge lies at M: 22.4 mₑ in the ab plane and 93 along c, with a harmonic mean of 30.0. Their density-of-states mass, that of one band with both spins which would hold as many carriers as all their valleys do, is 14.2 mₑ. At the edge's own wavevector, the next band of its spin lies 0.02 eV higher. Among the states within 0.1 eV of the edge, that vertical distance falls to zero. The other spin's edge lies about 0.13 eV higher.", "Holes, whose edge lies at M: 89 mₑ in the ab plane and 650 along c, with a harmonic mean of 130. Their density-of-states mass, that of one band with both spins which would hold as many carriers as all their valleys do, is 26.0 mₑ. At the edge's own wavevector, the next band of its spin lies 0.01 eV lower. Among the states within 0.1 eV of the edge, that vertical distance falls to zero. The other spin's edge lies about 4.24 eV lower.", "The gap of these bands, 0.53 eV, is well under HSE06's, 1.53, so their edges may be other states than the real ones, or have other shapes.", "The remaining notes are on the crystal's structure and ground state.", "The ground state's moments on plutonium are the spins alone, without the orbital moments that spin–orbit coupling brings. The real moments on plutonium, and their order, may be quite different, or they may vanish.", "The magnetic order is undecided, since the lowest states are too close to rank with confidence. The spins lie 7.7 Å or more apart and hardly couple, so they would be paramagnetic at all but the lowest temperatures."], "on_the_method": {"known_error": "We have no test on magnets or on bands as narrow as its electrons' and holes', whose masses depend strongly on the functional, and whose real carriers often hop as small polarons."}}, "run_times": {"this_property": ["r²SCAN+rVV10 single point with band energies, 5 runs (18 atoms, 75 k-points, spin-polarised): from 52 s (bands at 6 k-points) to 4.5 min (bands at 320 k-points) on 16 vCPUs (Intel Xeon), summing to 13 min.", "BoltzTraP2, band interpolation and Boltzmann transport (18 atoms, 42 bands, 61 irreducible k-points): 5 s on 4 vCPUs (AMD EPYC).", "Together these used 3.5 vCPU-hours."]}}